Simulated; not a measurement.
{"formula": "Ni20Sn3B6", "space_group": "Fm-3m", "property": "orbital make-up of the electronic states", "method": {"name": "r²SCAN, with Löwdin's projections of the states", "program": "our DFT code", "known_error": "In our tests on 61 crystals, our DFT code and VASP agreed within 0.05 eV on a centre and 1 point on a share nine times in ten, but another choice of orbitals often changes a share by 10 to 60% of itself, and typically moves a centre by 0.1 eV, or by 0.3 for an early metal's d and 0.7 for a metal's p."}, "notes": ["Our DFT code projects the states on free atoms' orbitals, made orthogonal by Löwdin's method, and our own script averages over energy, so counts and shares are approximate.", "A shell's centre is the mean energy of the middle 80% of its filled states, over all its element's atoms, and its marks are the means around their 10% and 90% points. Its count includes its share of the bonds, so a formally empty shell has one too.", "Energies are from the Fermi level, and states are counted down to −12 eV, or −17 for Sn 5s, Sn 5p and B 2p. A shell may have gaps between its marks, so its centre is a mean and needn't be a level. Weight in a distant band can pull a mark far out, and the centre too.", "Densities of states are of both spins, and are converged to about 5%, except beside narrow peaks and in dips. Those at the Fermi level are averaged over about 0.1 eV, so beside a steep edge they take in its tail.", "The rest of the states lies in shells that aren't named, such as most elements' outer s, or in no orbital, as between the atoms. Most metals' empty p shells aren't projected on, so their neighbours' counts and shares take in part of that weight.", "These states are calculated without spin–orbit coupling, which would split Sn 5p."], "structure": {"cell": {"a": 10.579}, "sites": [["Ni", "32f", 0.3855, 0.3855, 0.3855], ["Ni", "48h", 0, 0.1707, 0.1707], ["Sn", "4a", 0, 0, 0], ["Sn", "8c", 0.25, 0.25, 0.25], ["B", "24e", 0.2754, 0, 0]], "relaxed_in": "r²SCAN", "starting_structure": "a measured one from the Crystallography Open Database"}, "values": {"filled_shells": {"Ni 3d": {"electrons_per_atom": 8.8, "centre_eV": -2.19, "lower_mark_eV": -4.3, "upper_mark_eV": -0.7}, "Sn 5s": {"electrons_per_atom": 1.3, "centre_eV": -8.97, "lower_mark_eV": -11.4, "upper_mark_eV": -4.8}, "Sn 5p": {"electrons_per_atom": 3.0, "centre_eV": -4.68, "lower_mark_eV": -7.9, "upper_mark_eV": -1.7}, "B 2p": {"electrons_per_atom": 2.8, "centre_eV": -4.72, "lower_mark_eV": -7.2, "upper_mark_eV": -2.2}}, "states_at_the_fermi_level_per_eV_per_atom": 0.65, "mean_states_per_eV_per_atom_in_ranges_from_the_fermi_level": {"−1.5 to 0 eV": 1.49, "−0.3 to 0 eV": 0.56, "0 to 0.3 eV": 0.63, "0 to 1.5 eV": 0.32}, "shares_at_the_fermi_level_percent": {"Ni 3d": 76, "B 2p": 10, "Sn 5p": 6, "Sn 5s": 1, "the rest": 8}, "states_at_the_fermi_level_per_eV_per_atom_of_its_element": {"Ni 3d": 0.72, "Sn 5s": 0.047, "Sn 5p": 0.36, "B 2p": 0.31}}, "ground_state": {"method": "r²SCAN", "program": "our DFT code", "energy_above_hull_meV_per_atom": 11, "magnetic_order": "none"}, "notes_on_the_results": {"notes": ["Within 1.5 eV of the Fermi level the density of states, per eV and atom and averaged over about 0.1 eV, is highest (2.57) at −1.25 eV. It stays above half of that from −2.23 to −0.48 eV, which reaches beyond those 1.5 eV. Within 1.5 eV of the Fermi level it is lowest (0.11) at +1.30 eV."]}, "run_times": {"this_property": ["Our DFT code, r²SCAN single point with density of states (29 atoms, 6×6×6 k-mesh, 11×11×11 k-mesh for the density of states): 44 s on 16 vCPUs (AMD EPYC)."]}}